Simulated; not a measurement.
{"material": "amorphous AlYO₃ on GaAs", "family": "amorphous insulators on silicon, germanium and other cubic channels", "design": {"channel": "GaAs", "host": "Al", "guest": "Y", "share": 0.5, "nitrogen": 0}, "what": "one periodic stack of amorphous AlYO₃ and GaAs(001), with two interfaces", "formula": "Al28Ga48Y28As40O96", "method": "A stack is periodic, with two abrupt interfaces on GaAs(001), and has no native oxide, interlayer, hydrogen or fixed charge. Both of the channel's faces end in Ga. The insulator has just enough extra anions to take the electrons of the faces' cut bonds. The insulator was melted and quenched between the faces by the learned potential PET-MAD, with every mass set to 25 u, under restraints that keep the channel whole, its back bonds free of anions, the anions apart and the film unpolarised. Then r²SCAN relaxed it for up to about eight steps at one k-point, with the channel's inner planes held, and lined up the two sides by the potentials at their atoms. The insulator's edges are medians over 6 cells of the glass alone, which PET-MAD quenched and r²SCAN relaxed. They are from PBE0 with 1/ε∞ of exact exchange, in one snapshot of PET-MAD's zero-point and 300 K vibrations. The channel's edges are HSE06's at r²SCAN's lattice, with the valence edge raised as spin–orbit coupling raises r²SCAN's. The code is our DFT code, but for the channel's lattice and spin–orbit shift and the glass's ε∞, which are VASP's.", "check_against_measurements": {"summary": "This method failed its check, against internal photoemission from one group on 12 channels and photoemission from seven groups on silicon. Between channels, a change in the insulator's conduction edge over the channel's valence edge was 0.68 eV off (root mean square), where 0.5 was allowed and predicting no change gives 0.70. A change of insulator was 0.69 eV off for electrons, against 0.64, and 0.87 for holes, against 0.92. Without silica, both were about twice as far off as predicting no change. Against internal photoemission, the conduction edges of insulators other than silica lay 0.5 eV too low on silicon, on average, and 0.5 eV too high on germanium. Barriers for holes were 0.7 eV too high on average, and Al₂O₃'s and HfO₂'s on silicon 0.9 to 2.3 eV too high. Nine of the alloy channels weren't compared, SiGe among them. The channel's gap, which the barrier for electrons subtracts, is unchecked, as are the density, the permittivity and the bonds.", "properties": {}}, "caveats": ["The potential feels no long-range field, and it sets where the ions near the interface end up, and so the interface's dipole. Melting eight pairs again in r²SCAN moved their mean barriers by up to 0.7 eV, and the standard errors leave that out.", "A stack has a gap if r²SCAN gives it over 0.3 eV at its one k-point. The others are averaged in, and the mean is unsound if they are the majority.", "By our own rule, a cell is partly crystallised if its cations' strongest Bragg peak is over half a perfect crystal's. Glassy ones have 0.15 to 0.4 of it, and some lie between.", "The hybrid's gaps of these glasses can miss those of real films by about 2 eV either way. Silica's is 9.9 eV against a measured 8.9 (Afanas'ev and Stesmans, 2000)."], "against_photoemission": "This very pair wasn't compared. In the check's Al₂O₃ on GaAs, the insulator's conduction edge over the channel's valence edge is 0.12 eV below one group's measured value, and the barrier for holes is 1.19 eV above what follows from that group's gap of the insulator. In the check's AlLaO₃ on GaAs, the insulator's conduction edge over the channel's valence edge is 0.48 eV above one group's measured value, and the barrier for holes is 0.13 eV below what follows from that group's gap of the insulator. This design may miss by another amount.", "this_stack": {"electron_barrier_ev": 2.35, "hole_barrier_ev": 2.836, "r2scan_gap_at_one_k_point_ev": 1.843}, "mean_of_all_stacks": {"electron_barrier_ev": 2.01, "hole_barrier_ev": 3.177, "percent_with_a_gap": 100.0}, "partly_crystallised": false, "strongest_bragg_peak_of_the_cations": 0.139, "mean_atom_of_the_channel_faces": {"bonds_to_insulator_anions": 2.0, "bonds_to_insulator_cations": 0.125, "bonds_along_the_face": 0.0, "share_with_under_four_bonds": 0.0}, "largest_force_left_ev_angstrom": 0.14, "quench_ps": 13.8, "structure_from_learned_potential": {"lattice_angstrom": [[11.336, 0.0, 0.0], [0.0, 11.336, 0.0], [0.0, 0.0, 32.291]], "sites_fractional": [["Ga", 0.9829, 0.966, 0.4314], ["Ga", 0.2775, 0.2581, 0.4412], ["Ga", 0.0302, 0.5535, 0.4408], ["Ga", 0.2517, 0.7526, 0.4292], ["Ga", 0.4557, 0.9716, 0.438], ["Ga", 0.7574, 0.2544, 0.445], ["Ga", 0.4894, 0.4727, 0.4479], ["Ga", 0.7698, 0.752, 0.4429], ["As", 0.1307, 0.3834, 0.402], ["As", 0.3718, 0.1232, 0.3915], ["As", 0.1226, 0.8703, 0.3866], ["As", 0.3832, 0.6126, 0.3974], ["As", 0.6293, 0.3759, 0.3987], ["As", 0.8716, 0.1234, 0.3983], ["As", 0.621, 0.8696, 0.402], ["As", 0.8796, 0.6297, 0.3944], ["Ga", 0.0013, 0.2513, 0.3544], ["Ga", 0.2483, 0.0023, 0.3479], ["Ga", 0.9963, 0.7466, 0.3471], ["Ga", 0.2517, 0.5001, 0.3523], ["Ga", 0.5039, 0.2536, 0.3517], ["Ga", 0.7453, 0.9988, 0.3537], ["Ga", 0.5023, 0.7463, 0.3533], ["Ga", 0.7484, 0.4989, 0.3523], ["As", 0.125, 0.125, 0.3072], ["As", 0.375, 0.375, 0.3072], ["As", 0.125, 0.625, 0.3072], ["As", 0.375, 0.875, 0.3072], ["As", 0.625, 0.125, 0.3072], ["As", 0.875, 0.375, 0.3072], ["As", 0.625, 0.625, 0.3072], ["As", 0.875, 0.875, 0.3072], ["Ga", 0.0, 0.0, 0.2633], ["Ga", 0.25, 0.25, 0.2633], ["Ga", 0.0, 0.5, 0.2633], ["Ga", 0.25, 0.75, 0.2633], ["Ga", 0.5, 0.0, 0.2633], ["Ga", 0.75, 0.25, 0.2633], ["Ga", 0.5, 0.5, 0.2633], ["Ga", 0.75, 0.75, 0.2633], ["As", 0.125, 0.375, 0.2194], ["As", 0.375, 0.125, 0.2194], ["As", 0.125, 0.875, 0.2194], ["As", 0.375, 0.625, 0.2194], ["As", 0.625, 0.375, 0.2194], ["As", 0.875, 0.125, 0.2194], ["As", 0.625, 0.875, 0.2194], ["As", 0.875, 0.625, 0.2194], ["Ga", 0.0, 0.25, 0.1755], ["Ga", 0.25, 0.0, 0.1755], ["Ga", 0.0, 0.75, 0.1755], ["Ga", 0.25, 0.5, 0.1755], ["Ga", 0.5, 0.25, 0.1755], ["Ga", 0.75, 0.0, 0.1755], ["Ga", 0.5, 0.75, 0.1755], ["Ga", 0.75, 0.5, 0.1755], ["As", 0.125, 0.125, 0.1317], ["As", 0.375, 0.375, 0.1317], ["As", 0.125, 0.625, 0.1317], ["As", 0.375, 0.875, 0.1317], ["As", 0.625, 0.125, 0.1317], ["As", 0.875, 0.375, 0.1317], ["As", 0.625, 0.625, 0.1317], ["As", 0.875, 0.875, 0.1317], ["Ga", 0.0045, 0.0002, 0.0877], ["Ga", 0.2498, 0.2493, 0.0856], ["Ga", 0.0006, 0.5029, 0.0869], ["Ga", 0.2468, 0.7515, 0.0851], ["Ga", 0.498, 0.0057, 0.0891], ["Ga", 0.7484, 0.2503, 0.0884], ["Ga", 0.4956, 0.5049, 0.0865], ["Ga", 0.7441, 0.7544, 0.0877], ["As", 0.1245, 0.3771, 0.0408], ["As", 0.3785, 0.1215, 0.0411], ["As", 0.1251, 0.8824, 0.0396], ["As", 0.3738, 0.6309, 0.0387], ["As", 0.6212, 0.3733, 0.0445], ["As", 0.8822, 0.1315, 0.0456], ["As", 0.6245, 0.8915, 0.0453], ["As", 0.8762, 0.6359, 0.0447], ["Ga", 0.988, 0.26, 0.998], ["Ga", 0.2761, 0.98, 0.9945], ["Ga", 0.9751, 0.78, 0.998], ["Ga", 0.2633, 0.4814, 0.9959], ["Ga", 0.4865, 0.2649, 0.9984], ["Ga", 0.7725, 0.0018, 0.0024], ["Ga", 0.4892, 0.7849, 0.0004], ["Ga", 0.768, 0.4865, 0.0083], ["O", 0.1747, 0.4553, 0.5492], ["O", 0.4807, 0.5614, 0.918], ["Al", 0.8401, 0.4368, 0.702], ["O", 0.142, 0.8267, 0.6366], ["O", 0.4444, 0.2311, 0.7625], ["O", 0.395, 0.1469, 0.6741], ["O", 0.2157, 0.2847, 0.8139], ["O", 0.937, 0.1376, 0.6213], ["Al", 0.4548, 0.0848, 0.7856], ["O", 0.854, 0.8758, 0.9778], ["O", 0.978, 0.8205, 0.7251], ["O", 0.9568, 0.0732, 0.7373], ["O", 0.1762, 0.957, 0.7097], ["O", 0.0301, 0.6085, 0.5931], ["O", 0.6459, 0.14, 0.7044], ["Y", 0.6539, 0.5272, 0.6182], ["O", 0.3698, 0.0912, 0.8322], ["Al", 0.6139, 0.8544, 0.7746], ["O", 0.0747, 0.3661, 0.6284], ["O", 0.9408, 0.2835, 0.5509], ["Y", 0.7667, 0.09, 0.7545], ["O", 0.9207, 0.017, 0.5483], ["O", 0.4499, 0.0036, 0.6076], ["O", 0.8521, 0.6932, 0.8013], ["O", 0.8716, 0.2808, 0.7081], ["O", 0.9743, 0.4884, 0.9151], ["Y", 0.2634, 0.1293, 0.724], ["Al", 0.2157, 0.1339, 0.8253], ["Al", 0.669, 0.1819, 0.9235], ["Al", 0.1893, 0.6027, 0.8338], ["O", 0.3799, 0.3771, 0.9807], ["Y", 0.3996, 0.3839, 0.9122], ["O", 0.0632, 0.9677, 0.4819], ["O", 0.9898, 0.9042, 0.7973], ["O", 0.2542, 0.072, 0.9476], ["O", 0.497, 0.8576, 0.5412], ["Y", 0.5377, 0.592, 0.8402], ["O", 0.968, 0.5221, 0.6912], ["O", 0.4927, 0.2095, 0.5491], ["Al", 0.3647, 0.4661, 0.6521], ["O", 0.3264, 0.3761, 0.6969], ["Y", 0.6045, 0.705, 0.5345], ["Al", 0.9438, 0.9082, 0.5111], ["O", 0.1189, 0.679, 0.8783], ["O", 0.1291, 0.4648, 0.8517], ["O", 0.7615, 0.5214, 0.7401], ["Al", 0.6193, 0.6148, 0.9321], ["O", 0.7522, 0.2251, 0.7947], ["Al", 0.8894, 0.8153, 0.7696], ["O", 0.2143, 0.9198, 0.5565], ["O", 0.4077, 0.0068, 0.7425], ["Al", 0.0005, 0.215, 0.7255], ["O", 0.4662, 0.5569, 0.7705], ["O", 0.5851, 0.0007, 0.7995], ["O", 0.5089, 0.6181, 0.5845], ["Al", 0.8817, 0.1542, 0.5686], ["Al", 0.7651, 0.7446, 0.8465], ["O", 0.576, 0.2502, 0.629], ["Y", 0.0678, 0.9576, 0.5976], ["Y", 0.6093, 0.9857, 0.5742], ["O", 0.7144, 0.5045, 0.827], ["Y", 0.0191, 0.7047, 0.6739], ["Al", 0.8426, 0.4158, 0.933], ["Y", 0.5022, 0.9701, 0.6803], ["O", 0.8731, 0.3736, 0.9845], ["O", 0.7899, 0.5994, 0.5708], ["O", 0.9752, 0.7862, 0.5426], ["Y", 0.2467, 0.009, 0.4998], ["Y", 0.2999, 0.6909, 0.9143], ["O", 0.1754, 0.1287, 0.6044], ["O", 0.6655, 0.6846, 0.8865], ["O", 0.8959, 0.7926, 0.6269], ["O", 0.0491, 0.709, 0.9557], ["O", 0.5317, 0.7971, 0.7334], ["Al", 0.1275, 0.4876, 0.6012], ["O", 0.6055, 0.7384, 0.9637], ["Y", 0.1093, 0.8646, 0.8482], ["Y", 0.7578, 0.1994, 0.6532], ["O", 0.7399, 0.4004, 0.6618], ["O", 0.2029, 0.7053, 0.7064], ["Y", 0.6843, 0.3185, 0.8425], ["Al", 0.0721, 0.2141, 0.6312], ["Al", 0.6149, 0.2682, 0.5759], ["Al", 0.9032, 0.6995, 0.582], ["Al", 0.8288, 0.536, 0.7911], ["O", 0.3283, 0.876, 0.4563], ["O", 0.7334, 0.5219, 0.9508], ["O", 0.3711, 0.8606, 0.9687], ["Al", 0.15, 0.1608, 0.9203], ["O", 0.9552, 0.4551, 0.7959], ["O", 0.2128, 0.5137, 0.7816], ["O", 0.7628, 0.305, 0.9084], ["O", 0.0912, 0.3153, 0.7508], ["O", 0.4914, 0.3862, 0.8485], ["O", 0.6493, 0.2047, 0.4824], ["O", 0.7292, 0.1591, 0.5788], ["Al", 0.5012, 0.2062, 0.4939], ["O", 0.3763, 0.8371, 0.6601], ["O", 0.8653, 0.8756, 0.4645], ["O", 0.2128, 0.3007, 0.9076], ["O", 0.0261, 0.2021, 0.9479], ["O", 0.533, 0.2415, 0.9428], ["O", 0.1066, 0.206, 0.6846], ["O", 0.1662, 0.0541, 0.782], ["O", 0.715, 0.0568, 0.9518], ["Al", 0.2347, 0.8394, 0.6801], ["Al", 0.9923, 0.6531, 0.9098], ["O", 0.3382, 0.6006, 0.8533], ["Al", 0.1247, 0.4314, 0.9044], ["O", 0.7568, 0.8901, 0.7577], ["O", 0.2926, 0.668, 0.5512], ["O", 0.5495, 0.9307, 0.893], ["Al", 0.6334, 0.9963, 0.8533], ["O", 0.625, 0.747, 0.8123], ["O", 0.1907, 0.7407, 0.8048], ["Y", 0.1357, 0.4207, 0.6942], ["Y", 0.1203, 0.6514, 0.5286], ["Y", 0.3858, 0.5019, 0.5509], ["O", 0.2792, 0.8533, 0.8819], ["O", 0.4347, 0.0693, 0.484], ["O", 0.1529, 0.0785, 0.8721], ["Y", 0.7237, 0.8599, 0.924], ["O", 0.6613, 0.4053, 0.5606], ["O", 0.3812, 0.3817, 0.6064], ["O", 0.1447, 0.6638, 0.4598], ["O", 0.8675, 0.3442, 0.4713], ["O", 0.9898, 0.5242, 0.4965], ["O", 0.7571, 0.9042, 0.8564], ["O", 0.6756, 0.9541, 0.6434], ["O", 0.2277, 0.5353, 0.6412], ["O", 0.7352, 0.6511, 0.4851], ["Y", 0.372, 0.3886, 0.7938], ["Y", 0.3698, 0.1796, 0.6079], ["O", 0.2259, 0.5137, 0.9381], ["O", 0.5056, 0.5439, 0.4977], ["O", 0.414, 0.325, 0.4688], ["Al", 0.0624, 0.9588, 0.7501], ["Al", 0.739, 0.8159, 0.6315], ["Y", 0.3747, 0.0008, 0.8968], ["Y", 0.0559, 0.3355, 0.5056], ["Y", 0.3105, 0.6807, 0.7589], ["Al", 0.0996, 0.3992, 0.7993], ["O", 0.5071, 0.5039, 0.6718], ["O", 0.6892, 0.6896, 0.6588], ["O", 0.7127, 0.8212, 0.5765], ["O", 0.6373, 0.141, 0.8719], ["Y", 0.7945, 0.4787, 0.5154], ["O", 0.1956, 0.201, 0.4867], ["Y", 0.6003, 0.6216, 0.717], ["Y", 0.3592, 0.8182, 0.5884], ["Y", 0.5128, 0.2877, 0.6957], ["O", 0.882, 0.7388, 0.8878]]}, "structure_after_r2scan": {"lattice_angstrom": [[11.336, 0.0, 0.0], [0.0, 11.336, 0.0], [0.0, 0.0, 32.291]], "sites_fractional": [["Ga", 0.9807, 0.9623, 0.4325], ["Ga", 0.2749, 0.2571, 0.4398], ["Ga", 0.031, 0.55, 0.4418], ["Ga", 0.2502, 0.751, 0.4305], ["Ga", 0.4569, 0.9714, 0.438], ["Ga", 0.7581, 0.2562, 0.444], ["Ga", 0.4881, 0.4716, 0.4484], ["Ga", 0.7703, 0.744, 0.4444], ["As", 0.1307, 0.3836, 0.4014], ["As", 0.3719, 0.1214, 0.3912], ["As", 0.1219, 0.8697, 0.3875], ["As", 0.3827, 0.6123, 0.398], ["As", 0.629, 0.3774, 0.3983], ["As", 0.8705, 0.1198, 0.3987], ["As", 0.6217, 0.8662, 0.4029], ["As", 0.8814, 0.6274, 0.3947], ["Ga", 0.0008, 0.2503, 0.355], ["Ga", 0.2474, 0.0012, 0.3481], ["Ga", 0.9961, 0.7461, 0.3476], ["Ga", 0.2519, 0.5003, 0.3523], ["Ga", 0.504, 0.2535, 0.3519], ["Ga", 0.7442, 0.996, 0.3539], ["Ga", 0.5017, 0.7458, 0.3537], ["Ga", 0.7493, 0.4994, 0.3522], ["As", 0.125, 0.125, 0.3072], ["As", 0.375, 0.375, 0.3072], ["As", 0.125, 0.625, 0.3072], ["As", 0.375, 0.875, 0.3072], ["As", 0.625, 0.125, 0.3072], ["As", 0.875, 0.375, 0.3072], ["As", 0.625, 0.625, 0.3072], ["As", 0.875, 0.875, 0.3072], ["Ga", 0.0, 0.0, 0.2633], ["Ga", 0.25, 0.25, 0.2633], ["Ga", 0.0, 0.5, 0.2633], ["Ga", 0.25, 0.75, 0.2633], ["Ga", 0.5, 0.0, 0.2633], ["Ga", 0.75, 0.25, 0.2633], ["Ga", 0.5, 0.5, 0.2633], ["Ga", 0.75, 0.75, 0.2633], ["As", 0.125, 0.375, 0.2194], ["As", 0.375, 0.125, 0.2194], ["As", 0.125, 0.875, 0.2194], ["As", 0.375, 0.625, 0.2194], ["As", 0.625, 0.375, 0.2194], ["As", 0.875, 0.125, 0.2194], ["As", 0.625, 0.875, 0.2194], ["As", 0.875, 0.625, 0.2194], ["Ga", 0.0, 0.25, 0.1755], ["Ga", 0.25, 0.0, 0.1755], ["Ga", 0.0, 0.75, 0.1755], ["Ga", 0.25, 0.5, 0.1755], ["Ga", 0.5, 0.25, 0.1755], ["Ga", 0.75, 0.0, 0.1755], ["Ga", 0.5, 0.75, 0.1755], ["Ga", 0.75, 0.5, 0.1755], ["As", 0.125, 0.125, 0.1317], ["As", 0.375, 0.375, 0.1317], ["As", 0.125, 0.625, 0.1317], ["As", 0.375, 0.875, 0.1317], ["As", 0.625, 0.125, 0.1317], ["As", 0.875, 0.375, 0.1317], ["As", 0.625, 0.625, 0.1317], ["As", 0.875, 0.875, 0.1317], ["Ga", 0.0059, 0.9978, 0.0876], ["Ga", 0.2508, 0.2477, 0.0857], ["Ga", 0.0017, 0.5009, 0.0868], ["Ga", 0.2482, 0.7493, 0.085], ["Ga", 0.4998, 0.0034, 0.089], ["Ga", 0.7498, 0.2486, 0.0885], ["Ga", 0.4964, 0.5033, 0.0863], ["Ga", 0.7465, 0.7516, 0.0875], ["As", 0.1241, 0.3729, 0.041], ["As", 0.378, 0.1179, 0.0418], ["As", 0.1258, 0.8782, 0.0396], ["As", 0.3734, 0.6267, 0.0385], ["As", 0.6219, 0.37, 0.0446], ["As", 0.8815, 0.127, 0.046], ["As", 0.6265, 0.8873, 0.0455], ["As", 0.8777, 0.6316, 0.0442], ["Ga", 0.9884, 0.2533, 0.9983], ["Ga", 0.2785, 0.974, 0.9953], ["Ga", 0.979, 0.7728, 0.9971], ["Ga", 0.2634, 0.4755, 0.996], ["Ga", 0.4874, 0.2594, 0.9991], ["Ga", 0.7751, 0.9946, 0.0024], ["Ga", 0.491, 0.7797, 0.0011], ["Ga", 0.7702, 0.4804, 0.0084], ["O", 0.1703, 0.4512, 0.551], ["O", 0.4795, 0.5508, 0.9194], ["Al", 0.8403, 0.4324, 0.7047], ["O", 0.1453, 0.8242, 0.6363], ["O", 0.4419, 0.2207, 0.7626], ["O", 0.3884, 0.1456, 0.6732], ["O", 0.2141, 0.2706, 0.8148], ["O", 0.9296, 0.1401, 0.6204], ["Al", 0.4549, 0.0732, 0.7852], ["O", 0.8571, 0.8691, 0.9781], ["O", 0.9785, 0.8078, 0.7254], ["O", 0.9527, 0.0619, 0.7378], ["O", 0.1738, 0.952, 0.7096], ["O", 0.0231, 0.6053, 0.594], ["O", 0.6439, 0.1335, 0.7025], ["Y", 0.6474, 0.5176, 0.6199], ["O", 0.3697, 0.0774, 0.8317], ["Al", 0.6071, 0.8357, 0.7762], ["O", 0.069, 0.3586, 0.6287], ["O", 0.922, 0.289, 0.5489], ["Y", 0.7607, 0.0707, 0.753], ["O", 0.9138, 0.018, 0.5478], ["O", 0.4598, 0.0091, 0.6059], ["O", 0.854, 0.6804, 0.8032], ["O", 0.8744, 0.2768, 0.7074], ["O", 0.9756, 0.4792, 0.9153], ["Y", 0.2605, 0.1207, 0.7249], ["Al", 0.2158, 0.1207, 0.826], ["Al", 0.6687, 0.1721, 0.924], ["Al", 0.1919, 0.5924, 0.8328], ["O", 0.3799, 0.3705, 0.9821], ["Y", 0.4004, 0.3729, 0.9135], ["O", 0.062, 0.9652, 0.483], ["O", 0.9849, 0.8915, 0.7971], ["O", 0.2564, 0.0651, 0.9485], ["O", 0.5112, 0.846, 0.5437], ["Y", 0.5396, 0.5764, 0.8419], ["O", 0.9682, 0.5158, 0.6934], ["O", 0.48, 0.2233, 0.548], ["Al", 0.3549, 0.463, 0.6542], ["O", 0.3201, 0.3704, 0.6983], ["Y", 0.6113, 0.6879, 0.5358], ["Al", 0.9416, 0.9063, 0.5119], ["O", 0.1176, 0.6708, 0.8765], ["O", 0.1324, 0.4548, 0.8522], ["O", 0.7626, 0.5122, 0.7434], ["Al", 0.6178, 0.6052, 0.9334], ["O", 0.7392, 0.2055, 0.7925], ["Al", 0.8867, 0.8001, 0.7694], ["O", 0.2199, 0.9196, 0.556], ["O", 0.4105, 0.0, 0.7405], ["Al", 0.9972, 0.2032, 0.726], ["O", 0.4705, 0.5345, 0.7718], ["O", 0.582, 0.9838, 0.7999], ["O", 0.5059, 0.6108, 0.5859], ["Al", 0.8739, 0.1549, 0.5681], ["Al", 0.7645, 0.7324, 0.848], ["O", 0.5732, 0.2543, 0.6293], ["Y", 0.0699, 0.9495, 0.596], ["Y", 0.6242, 0.9698, 0.5763], ["O", 0.7177, 0.4896, 0.8297], ["Y", 0.0297, 0.6933, 0.6734], ["Al", 0.8426, 0.4067, 0.9329], ["Y", 0.5003, 0.9778, 0.6768], ["O", 0.8738, 0.3668, 0.9849], ["O", 0.7878, 0.5873, 0.5715], ["O", 0.9752, 0.7889, 0.5456], ["Y", 0.2472, 0.0092, 0.499], ["Y", 0.2998, 0.6805, 0.914], ["O", 0.1699, 0.1247, 0.6033], ["O", 0.6624, 0.6735, 0.8877], ["O", 0.8966, 0.7805, 0.6316], ["O", 0.0539, 0.7011, 0.9551], ["O", 0.5109, 0.7687, 0.7406], ["Al", 0.119, 0.4832, 0.6026], ["O", 0.6071, 0.7286, 0.9653], ["Y", 0.1162, 0.8565, 0.8455], ["Y", 0.7552, 0.2062, 0.6537], ["O", 0.7327, 0.4006, 0.6665], ["O", 0.2135, 0.7049, 0.7068], ["Y", 0.6842, 0.3029, 0.8421], ["Al", 0.0676, 0.2071, 0.6316], ["Al", 0.6077, 0.2633, 0.5757], ["Al", 0.8901, 0.7008, 0.5829], ["Al", 0.8307, 0.5238, 0.794], ["O", 0.3291, 0.8764, 0.4562], ["O", 0.7335, 0.5126, 0.9512], ["O", 0.3733, 0.8559, 0.9696], ["Al", 0.1513, 0.1517, 0.921], ["O", 0.9547, 0.4386, 0.7975], ["O", 0.2124, 0.5018, 0.7822], ["O", 0.763, 0.2943, 0.9086], ["O", 0.0906, 0.2997, 0.752], ["O", 0.4926, 0.3727, 0.85], ["O", 0.6491, 0.2233, 0.4842], ["O", 0.7207, 0.1528, 0.5785], ["Al", 0.4992, 0.2112, 0.4935], ["O", 0.3777, 0.8416, 0.6579], ["O", 0.8643, 0.8708, 0.4654], ["O", 0.2136, 0.2914, 0.9086], ["O", 0.0267, 0.1924, 0.9487], ["O", 0.5335, 0.2329, 0.9438], ["O", 0.1029, 0.196, 0.6846], ["O", 0.1652, 0.0364, 0.7838], ["O", 0.7159, 0.0478, 0.9522], ["Al", 0.2386, 0.8377, 0.6799], ["Al", 0.9937, 0.6448, 0.9094], ["O", 0.3398, 0.5902, 0.8535], ["Al", 0.1257, 0.4218, 0.9048], ["O", 0.7488, 0.8678, 0.7559], ["O", 0.2884, 0.6643, 0.5532], ["O", 0.5489, 0.9196, 0.8939], ["Al", 0.6317, 0.9842, 0.8539], ["O", 0.6275, 0.7299, 0.8137], ["O", 0.1994, 0.7316, 0.8041], ["Y", 0.1291, 0.4061, 0.6954], ["Y", 0.1154, 0.648, 0.5306], ["Y", 0.3808, 0.4975, 0.5525], ["O", 0.2803, 0.8435, 0.8826], ["O", 0.4391, 0.0704, 0.4839], ["O", 0.1546, 0.0683, 0.8731], ["Y", 0.725, 0.849, 0.9247], ["O", 0.6592, 0.3997, 0.5625], ["O", 0.3709, 0.3796, 0.6086], ["O", 0.1435, 0.6624, 0.4614], ["O", 0.8751, 0.3415, 0.4682], ["O", 0.9918, 0.5182, 0.4971], ["O", 0.7551, 0.8923, 0.8567], ["O", 0.6726, 0.9377, 0.6441], ["O", 0.2153, 0.5309, 0.6441], ["O", 0.7386, 0.64, 0.4857], ["Y", 0.3709, 0.3766, 0.7956], ["Y", 0.3647, 0.1778, 0.6067], ["O", 0.2258, 0.505, 0.9384], ["O", 0.5007, 0.5396, 0.4989], ["O", 0.411, 0.3245, 0.4663], ["Al", 0.0591, 0.9455, 0.75], ["Al", 0.7412, 0.8014, 0.6359], ["Y", 0.3753, 0.9909, 0.8979], ["Y", 0.0553, 0.3314, 0.5063], ["Y", 0.3229, 0.673, 0.7586], ["Al", 0.1008, 0.3865, 0.8004], ["O", 0.4991, 0.4974, 0.6735], ["O", 0.6837, 0.6772, 0.6614], ["O", 0.7317, 0.8031, 0.5791], ["O", 0.6366, 0.1289, 0.8726], ["Y", 0.7982, 0.4589, 0.5181], ["O", 0.1936, 0.1997, 0.4856], ["Y", 0.5996, 0.6053, 0.7198], ["Y", 0.3636, 0.8146, 0.5876], ["Y", 0.5061, 0.2852, 0.6963], ["O", 0.8777, 0.727, 0.89]]}, "definitions": "The barrier for holes is the channel's valence edge less the insulator's, and that for electrons is the insulator's conduction edge less the channel's. By our own rule, the glass's valence edge passes over one filled level for every 20 anions, which in oxides usually puts it 0.2 to 0.7 eV under the highest, and with nitrogen can put it further. Its conduction edge passes over up to as many empty levels that are spread over fewer than ten atoms.", "run_times": ["r²SCAN and HSE06 on the channel's crystal in our DFT code (8 atoms): 46 s on 16 vCPUs (Intel Xeon).", "melt, quench and vibrations of the glass with PET-MAD, 6 runs (110 atoms): 1,494 to 2,301 s each on 4 vCPUs (AMD EPYC).", "r²SCAN relaxation of the glass in our DFT code, 6 runs (110 atoms): 90 to 662 s each on 16 vCPUs (AMD EPYC, Intel Xeon).", "levels of the glass in our DFT code, once with HSE06 and twice with dielectric-dependent PBE0, 6 runs (110 atoms): 173 to 328 s each on 16 vCPUs (AMD EPYC, Intel Xeon).", "melt and quench of the insulator on the channel with PET-MAD, 10 runs (240 atoms): 968 to 1,513 s each on 16 vCPUs (AMD EPYC, Intel Xeon).", "r²SCAN relaxation of the stack in our DFT code, 10 runs (240 atoms): 226 to 551 s each on 16 vCPUs (Intel Xeon)."]}